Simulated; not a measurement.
{"formula": "LaCuZr2N4", "space_group": "Cmcm", "property": "surface energy and band edges", "of": {"face": "(1 0 0)", "termination": "LaCuZr2N4, with LaCuZr2N4 at 1.66 Å beneath it as cut"}, "method": {"name": "r²SCAN on a slab, with HSE06 for the band edges that are marked so", "program": "dft", "known_error": "In our tests on ten faces, ionisation energies were on average 0.4 eV off in HSE06 and 0.8 in r²SCAN, and up to 1.1 and 1.7 too low (MgO), and seven faces' affinities 0.3 and 0.4 eV off on average, and up to 0.9 and 1.2; the surface energy is untested."}, "notes": ["The slab is bare and stoichiometric. A learned potential (PET-OMat) chose its cut and starting positions, from which r²SCAN relaxed it, with its middle held. A reconstruction may have been missed."], "caution": "The crystal's structure or ground state is in some doubt; see the notes after the results.", "values": {"surface_energy_J_per_m2": 1.82, "ionisation_energy_eV": 3.32, "electron_affinity_eV": 2.99, "ionisation_energy_hse06_eV": 3.7, "electron_affinity_hse06_eV": 2.82, "gap_at_face_eV": 0.33, "tensile_surface_stress_averaged_over_directions_N_per_m": 0.2, "outer_atoms_move_out_from_slab_middle_A": {"La": 0.07, "Cu": 0.47, "Zr": -0.21, "N": {"least": -0.33, "greatest": 0.18}}}, "structure": {"cell": {"a": 3.328, "b": 11.035, "c": 11.243}, "sites": [["La", "4c", 0, 0.1023, 0.25], ["Cu", "4c", 0, 0.838, 0.25], ["Zr", "8f", 0, 0.3655, 0.0555], ["N", "4a", 0, 0, 0], ["N", "4c", 0, 0.4424, 0.25], ["N", "8f", 0, 0.264, 0.6066]], "relaxed_in": "r²SCAN", "starting_structure": "a calculated one from the Alexandria database", "slab": {"atoms": 176, "thickness_A": 18.3, "surface_cell": {"a": 11.04, "b": 11.24, "gamma": 90.0}}}, "ground_state": {"method": "r²SCAN", "program": "dft", "energy_above_hull_meV_per_atom": 0, "magnetic_order": "none"}, "notes_on_the_results": {"notes": ["Relaxing forms new La–N bonds of 2.22 Å in place of severed ones.", "The cut breaks 12.9 Zr–N (2.27 to 2.32 Å), 9.7 La–N (2.43 to 2.75 Å) and 3.2 Cu–N (2.02 Å) bonds per nm², besides 12.9 La–Zr (3.79 to 3.83 Å), 9.7 Zr–Zr (3.29 to 3.33 Å), 6.4 Cu–Zr (2.76 Å), 3.2 La–Cu (3.09 Å) and 3.2 La–La (3.33 Å) contacts, for the two new faces together.", "The remaining notes are on the crystal's structure and ground state.", "In r²SCAN, a gap as narrow as this crystal's is often half the real one, or less."]}, "run_times": {"this_property": ["The learned potential PET-OMat, first guess at the structure, which DFT may not use (16 atoms): 9 s on 4 vCPUs (AMD EPYC).", "The learned potential PET-OMat, screening and relaxations of candidate slabs, 3 runs (at most 128 atoms): from 51 s (1 face) to 8.0 min (13 faces) on 16 vCPUs (AMD EPYC), summing to 10 min.", "r²SCAN relaxation in a fixed cell, 6 runs (cell with vacuum): from 16 s (32 atoms, 14 k-points, 6 steps) to 4.5 min (176 atoms, 4 k-points, 7 steps) on 16 vCPUs, summing to 10 min.", "r²SCAN single point, 13 runs: from 9 s (32 atoms, 81 k-points) to 2.6 min (128 atoms, 12 k-points, cell with vacuum) on 16 vCPUs, summing to 14 min.", "r²SCAN single point, 3 runs: from 26 s (16 atoms, 135 k-points) to 49 s (32 atoms, 10 k-points, cell with vacuum) on 4 vCPUs (Intel Xeon), summing to 1.8 min.", "r²SCAN single point with band energies, 3 runs (cell with vacuum): from 85 s (64 atoms, 27 k-points, bands at 23 k-points) to 9.7 min (176 atoms, 9 k-points, bands at 12 k-points) on 16 vCPUs, summing to 13 min.", "r²SCAN single point with band energies (16 atoms, 96 k-points, bands at 1 k-point): 21 s on 4 vCPUs (Intel Xeon).", "HSE06 single point with band energies (16 atoms, 96 k-points, bands at 3 k-points): 44 s on 16 vCPUs (AMD EPYC).", "HSE06 single point (16 atoms, 96 k-points): 1.9 min on 16 vCPUs (AMD EPYC).", "HSE06 single point, 3 runs (cell with vacuum): from 89 s (32 atoms, 10 k-points) to 9.3 min (80 atoms, 6 k-points) on 16 vCPUs, summing to 15 min.", "Together these used 17 vCPU-hours.", "These runs were for 4 cuts of its faces together."]}}